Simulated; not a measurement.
{"formula": "Sr3Fe2TeO9", "space_group": "P-3c1", "property": "phonon spectrum", "method": {"name": "harmonic phonons by finite displacements in r²SCAN+U", "program": "Our DFT code for the forces and phonopy 4.13 for the interpolation, with our own scripts for the force constants and sums", "known_error": "In our tests of r²SCAN, 11 of 136 crystals with a measured structure had an imaginary mode, and in 7 crystals whose lowest mode was at 20i to 73i cm⁻¹, VASP's lay within 9 cm⁻¹ of it."}, "notes": ["The force constants are from frozen waves at 4 distinct wavevectors, on a superlattice that is at least 11 Å across.", "The LO–TO splitting is from Born charges and ε∞ found by perturbation theory in our DFT code with PBEsol+U, on the crystal as relaxed in PBEsol+U, with a U of 3.5 eV on Fe, so the longitudinal modes and the highest frequency are less sure than the rest.", "The optical frequencies at Γ are without the shift of the longitudinal modes.", "The zone's boundary is listed only where a wave doubles the cell.", "The dispersion's lines are in the reciprocal axes of the conventional cell, and run from Γ up to the wave that doubles the primitive cell. A point with * is interpolated, which is least sure for the lowest branches, and can make a real mode imaginary. At ζ = 0 the longitudinal modes have their shift for that direction.", "A negative frequency is an imaginary one.", "The values leave out spin–orbit coupling.", "The remaining notes are on the crystal's structure and ground state.", "In our tests on oxides, the gap in r²SCAN with a U missed measured ones by 0.5 eV on average, and was about as often too wide as too narrow.", "r²SCAN+U can choose the wrong magnetic order, or give one to a crystal that really has none."], "caution": "Some of these results are doubtful; see the notes after them.", "structure": {"cell": {"a": 5.596, "c": 13.686}, "sites": [["Sr", "2a", 0, 0, 0.25], ["Sr", "4d", "1/3", "2/3", 0.0886], ["Fe", "4d", "1/3", "2/3", 0.3246], ["Te", "2b", 0, 0, 0], ["O", "6f", 0.4642, 0, 0.25], ["O", "12g", 0.1238, 0.3227, 0.9197]], "relaxed_in": "r²SCAN+U (U = 2.5 eV on Fe)", "starting_structure": "a calculated one from the Open Quantum Materials Database"}, "values": {"has_imaginary_modes": true, "most_imaginary_frequency_cm-1": -31, "most_imaginary_at": "Γ", "highest_frequency_cm-1": 766, "optical_frequencies_at_gamma_cm-1": [-31, -31, 73, 73, 75, 75, 99, 99, 101, 101, 107, 111, 115, 126, 137, 138, 147, 147, 149, 149, 151, 152, 152, 157, 157, 157, 157, 167, 169, 169, 175, 193, 208, 230, 234, 234, 234, 234, 238, 265, 265, 273, 273, 292, 292, 296, 301, 301, 303, 307, 314, 322, 342, 342, 342, 342, 376, 376, 394, 394, 398, 411, 411, 417, 420, 420, 423, 433, 436, 545, 545, 559, 559, 578, 578, 600, 600, 630, 630, 634, 637, 637, 725, 733, 750, 758, 765], "highest_longitudinal_frequency_at_gamma_cm-1": 766, "frequencies_at_zone_boundary_cm-1": {"A": [39, 39, 39, 39, 63, 63, 63, 63, 81, 81, 96, 96, 96, 96, 113, 113, 124, 124, 146, 146, 146, 146, 157, 157, 157, 157, 158, 158, 164, 164, 164, 164, 169, 169, 221, 221, 234, 234, 234, 234, 235, 235, 270, 270, 270, 270, 294, 294, 294, 294, 300, 300, 316, 316, 344, 344, 344, 344, 383, 383, 383, 383, 405, 405, 417, 417, 417, 417, 428, 428, 433, 433, 550, 550, 550, 550, 590, 590, 590, 590, 634, 634, 634, 634, 727, 727, 743, 743, 763, 763], "M": [48, 80, 83, 86, 86, 89, 94, 98, 105, 106, 106, 109, 110, 114, 117, 118, 123, 126, 143, 145, 147, 154, 157, 159, 166, 166, 166, 168, 176, 184, 190, 199, 203, 210, 214, 218, 224, 235, 248, 248, 250, 262, 264, 267, 272, 280, 282, 283, 302, 303, 315, 325, 326, 327, 330, 332, 333, 342, 347, 348, 374, 387, 391, 392, 394, 404, 442, 446, 448, 451, 459, 467, 549, 559, 581, 588, 595, 595, 604, 623, 630, 630, 632, 635, 704, 720, 736, 746, 748, 754], "L": [64, 64, 78, 78, 94, 94, 100, 100, 101, 101, 109, 109, 112, 112, 117, 117, 121, 121, 141, 141, 153, 153, 156, 156, 166, 166, 167, 167, 184, 184, 199, 199, 203, 203, 210, 210, 238, 238, 248, 248, 254, 254, 263, 263, 276, 276, 285, 285, 303, 303, 319, 319, 320, 320, 333, 333, 338, 338, 350, 350, 381, 381, 391, 391, 400, 400, 444, 444, 449, 449, 464, 464, 553, 553, 588, 588, 590, 590, 617, 617, 628, 628, 633, 633, 714, 714, 738, 738, 753, 753]}, "dispersion_cm-1": {"(ζ, 0, 0)": {"ζ = 0": [-31, -31, 0, 0, 0, 73, 73, 75, 75, 99, 99, 101, 107, 108, 111, 115, 126, 137, 138, 147, 147, 149, 149, 151, 152, 154, 157, 157, 157, 167, 169, 169, 174, 175, 193, 208, 230, 234, 234, 234, 238, 253, 265, 272, 273, 291, 292, 292, 296, 301, 302, 303, 307, 314, 322, 342, 342, 342, 376, 376, 389, 394, 398, 411, 411, 417, 420, 420, 423, 433, 433, 436, 545, 545, 559, 573, 578, 578, 600, 600, 630, 630, 634, 637, 722, 725, 733, 750, 758, 765], "ζ = 1/4*": [52, 55, 64, 69, 75, 92, 95, 97, 98, 104, 104, 109, 111, 116, 117, 119, 123, 129, 137, 141, 143, 146, 149, 150, 151, 156, 158, 158, 164, 172, 178, 182, 187, 197, 203, 219, 227, 232, 242, 245, 250, 258, 259, 270, 272, 283, 287, 292, 295, 302, 312, 314, 315, 316, 327, 336, 339, 341, 347, 370, 378, 391, 394, 398, 408, 414, 431, 432, 440, 443, 448, 456, 550, 553, 564, 576, 586, 592, 601, 617, 627, 632, 633, 636, 716, 722, 735, 736, 757, 759], "ζ = 1/2": [48, 80, 83, 86, 86, 89, 94, 98, 105, 106, 106, 109, 110, 114, 117, 118, 123, 126, 143, 145, 147, 154, 157, 159, 166, 166, 166, 168, 176, 184, 190, 199, 203, 210, 214, 218, 224, 235, 248, 248, 250, 262, 264, 267, 272, 280, 282, 283, 302, 303, 315, 325, 326, 327, 330, 332, 333, 342, 347, 348, 374, 387, 391, 392, 394, 404, 442, 446, 448, 451, 459, 467, 549, 559, 581, 588, 595, 595, 604, 623, 630, 630, 632, 635, 704, 720, 736, 746, 748, 754]}, "(ζ, ζ, 0)": {"ζ = 0": [-31, -31, 0, 0, 0, 73, 73, 75, 75, 99, 99, 101, 107, 108, 111, 115, 126, 137, 138, 147, 147, 149, 149, 151, 152, 154, 157, 157, 157, 167, 169, 169, 174, 175, 193, 208, 230, 234, 234, 234, 238, 253, 265, 272, 273, 291, 292, 292, 296, 301, 302, 303, 307, 314, 322, 342, 342, 342, 376, 376, 389, 394, 398, 411, 411, 417, 420, 420, 423, 433, 433, 436, 545, 545, 559, 573, 578, 578, 600, 600, 630, 630, 634, 637, 722, 725, 733, 750, 758, 765], "ζ = 1/3*": [77, 86, 86, 94, 94, 95, 95, 101, 101, 104, 109, 112, 112, 114, 117, 117, 117, 125, 145, 145, 145, 155, 155, 158, 176, 176, 177, 186, 186, 189, 189, 194, 195, 195, 208, 225, 226, 226, 244, 250, 250, 268, 272, 272, 276, 278, 278, 282, 316, 316, 319, 319, 323, 326, 333, 333, 335, 337, 337, 358, 369, 378, 387, 387, 391, 391, 448, 451, 457, 457, 461, 461, 558, 563, 582, 582, 596, 596, 618, 618, 625, 630, 630, 631, 718, 718, 742, 742, 745, 745], "ζ = 1/2": [48, 80, 83, 86, 86, 89, 94, 98, 105, 106, 106, 109, 110, 114, 117, 118, 123, 126, 143, 145, 147, 154, 157, 159, 166, 166, 166, 168, 176, 184, 190, 199, 203, 210, 214, 218, 224, 235, 248, 248, 250, 262, 264, 267, 272, 280, 282, 283, 302, 303, 315, 325, 326, 327, 330, 332, 333, 342, 347, 348, 374, 387, 391, 392, 394, 404, 442, 446, 448, 451, 459, 467, 549, 559, 581, 588, 595, 595, 604, 623, 630, 630, 632, 635, 704, 720, 736, 746, 748, 754]}, "(0, 0, ζ)": {"ζ = 0": [-31, -31, 0, 0, 0, 73, 73, 75, 75, 99, 99, 101, 101, 107, 115, 119, 126, 138, 147, 147, 149, 149, 151, 152, 152, 157, 157, 157, 157, 167, 167, 169, 169, 175, 193, 208, 234, 234, 234, 234, 238, 255, 265, 265, 273, 273, 292, 292, 296, 301, 301, 303, 307, 322, 342, 342, 342, 342, 376, 376, 394, 394, 398, 411, 411, 412, 417, 420, 420, 423, 433, 436, 545, 545, 559, 559, 578, 578, 600, 600, 630, 630, 637, 637, 720, 725, 733, 750, 758, 766], "ζ = 1/4*": [8, 8, 28, 28, 42, 58, 58, 85, 85, 89, 89, 101, 101, 109, 109, 120, 120, 130, 146, 146, 147, 147, 154, 157, 157, 157, 157, 158, 158, 159, 167, 168, 168, 179, 202, 219, 234, 234, 234, 234, 234, 249, 266, 266, 273, 273, 292, 292, 297, 299, 299, 302, 310, 320, 343, 343, 343, 343, 378, 378, 390, 390, 401, 411, 414, 414, 418, 419, 419, 429, 431, 437, 546, 546, 556, 556, 582, 582, 597, 597, 631, 631, 636, 636, 724, 726, 735, 749, 760, 765], "ζ = 1/2": [39, 39, 39, 39, 63, 63, 63, 63, 81, 81, 96, 96, 96, 96, 113, 113, 124, 124, 146, 146, 146, 146, 157, 157, 157, 157, 158, 158, 164, 164, 164, 164, 169, 169, 221, 221, 234, 234, 234, 234, 235, 235, 270, 270, 270, 270, 294, 294, 294, 294, 300, 300, 316, 316, 344, 344, 344, 344, 383, 383, 383, 383, 405, 405, 417, 417, 417, 417, 428, 428, 433, 433, 550, 550, 550, 550, 590, 590, 590, 590, 634, 634, 634, 634, 727, 727, 743, 743, 763, 763]}}, "density_of_states": {"bin_width_cm-1": 40, "percent_of_modes": [0, 3, 14, 10, 9, 6, 8, 7, 8, 6, 3, 5, 0, 2, 5, 6, 0, 2, 5, 0], "percent_imaginary": "<0.1"}, "mean_frequency_cm-1": null, "zero_point_energy_meV_per_atom": null, "vibrational_entropy_J_per_K_mol_atoms": null, "isochoric_heat_capacity_J_per_K_mol_atoms": null}, "ground_state": {"method": "r²SCAN+U", "program": "our DFT code", "energy_above_hull_meV_per_atom": 0, "magnetic_order": "antiferromagnetic"}, "notes_on_the_results": {"notes": ["There are imaginary modes at 1 of the 4 wavevectors that were calculated. The lowest calculated mode is 31i cm⁻¹ at Γ. It has 95% of its kinetic energy on O. O moves furthest. So the crystal would distort at 0 K, unless zero-point motion prevents it. Heat can make such a structure stable, which harmonic phonons can't show.", "The sums over the modes don't count as values, since they need every mode to be real. With every imaginary mode taken as a real one of the same size, the sums over the zone give a mean frequency of 317 cm⁻¹, a zero-point energy of 59.0 meV per atom, and at 298 K an entropy of 22.5 and a heat capacity of 20.0 J/(K·mol of atoms). The lowest gap in the spectrum runs from 467 to 545 cm⁻¹.", "The forces are those of its calculated antiferromagnetic order at 0 K."]}, "run_times": {"this_property": ["Our DFT code, r²SCAN+U single point, 75 runs (spin-polarised): from 19 s (30 atoms, 72 k-points) to 4.0 min (60 atoms, 36 k-points) on 16 vCPUs, summing to 2.7 h.", "Our DFT code, PBEsol+U single point (30 atoms, 36 k-points, spin-polarised): 56 s on 4 vCPUs (Intel Xeon).", "Our DFT code, PBEsol+U single point (30 atoms, 144 k-points, spin-polarised): 43 s on 16 vCPUs (Intel Xeon).", "Our DFT code, PBEsol+U relaxation (30 atoms, 36 k-points, spin-polarised, 6 steps): 18 s on 16 vCPUs (Intel Xeon).", "Our DFT code, PBEsol+U single point with band energies, 2 runs (30 atoms, 144 k-points, spin-polarised): 17 s (bands at 17 k-points) and 79 s (bands at 34 k-points) on 16 vCPUs.", "Our DFT code, PBEsol+U DFPT permittivity and Born charges with their ground state (30 atoms, 50 k-points, further k-points of its own for the field's response, spin-polarised): 2.1 min on 16 vCPUs (Intel Xeon).", "phonopy, phonon spectrum and thermal properties from given force constants (30 atoms): 13 s on 4 vCPUs (AMD EPYC).", "phonopy, phonon density of states from given force constants (30 atoms): 7 s on 4 vCPUs (AMD EPYC).", "phonopy, phonon dispersion from given force constants (30 atoms): 3 s on 4 vCPUs (AMD EPYC).", "Together these used 45 vCPU-hours."]}}